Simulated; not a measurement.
{"formula": "KCu2(SeO4)2(OH)2", "space_group": "C2/m", "property": "effective masses", "method": {"name": "r²SCAN without spin–orbit coupling or phonons, as the bare bands' conductivity masses, averaged over each edge's carriers at 300 K", "program": "The DFT code and BoltzTraP2 26.3.1", "known_error": "We have no test on magnets or on bands as narrow as its holes', whose masses depend strongly on the functional, and whose real carriers often hop as small polarons."}, "notes": ["A carrier's mass is the harmonic mean over directions.", "The distance to the next band is the least at one k-point, among the states within 0.1 eV of the edge.", "The masses are averaged over magnetic domains.", "The moments are held in their order, which a real crystal may have lost at 300 K. Another order, even of nearly the same energy, can halve or double a heavy mass.", "Values are capped at 50 mₑ. A heavier mass is only rough, and the interpolation's noise can make it far too light.", "The remaining notes are on the crystal's structure and ground state.", "r²SCAN can choose the wrong magnetic order, or give one to a crystal that really has none."], "caution": "Some of these results are doubtful; see the notes after them.", "structure": {"cell": {"a": 11.873, "b": 7.095, "c": 6.764, "beta": 115.18}, "sites": [["K", "2a", 0, 0, 0], ["Cu", "4f", 0.25, 0.25, 0.5], ["H", "4i", 0.2809, 0, 0.3009], ["Se", "4i", 0.2886, 0, 0.8832], ["O", "4i", 0.1384, 0, 0.7719], ["O", "4i", 0.2425, 0, 0.4061], ["O", "4i", 0.3601, 0, 0.147], ["O", "8j", 0.1603, 0.3087, 0.2047]], "relaxed_in": "r²SCAN", "starting_structure": "a calculated one from the Alexandria database"}, "values": {"electron_mass_mₑ": 2.4, "electron_masses_by_direction_mₑ": {"along b": 0.85, "at 5° from c": 21, "at 5° from the normal to the bc plane": "over 50"}, "electron_density_of_states_mass_mₑ": 9.9, "effective_density_of_conduction_states_at_300_K_per_cm3": 7.8e+20, "distance_to_the_next_conduction_band_of_its_spin_eV": 0.4, "hole_mass_mₑ": 6.3, "hole_masses_by_direction_mₑ": {"along b": 3.3, "at 4° from c": 6.2, "at 4° from the normal to the bc plane": "over 50"}, "hole_density_of_states_mass_mₑ": 10, "effective_density_of_valence_states_at_300_K_per_cm3": 8.3e+20, "distance_to_the_next_valence_band_of_its_spin_eV": 0.72}, "ground_state": {"method": "r²SCAN", "program": "dft", "energy_above_hull_meV_per_atom": 61, "magnetic_order": "antiferromagnetic", "kind_of_order_is_decided_in_this_method": false}, "notes_on_the_results": {"notes": ["Electrons: 0.85 mₑ along b, 20.9 at 5° from c and 210 at 5° from the normal to the bc plane, with a harmonic mean of 2.43. Their density-of-states mass, with all bands and valleys, is 9.92 mₑ. At the edge's own wavevector, the next band of its spin lies 0.70 eV higher. Among the states within 0.1 eV of the edge, that vertical distance falls to about 0.40 eV.", "Holes: 3.28 mₑ along b, 6.21 at 4° from c and 88 at 4° from the normal to the bc plane, with a harmonic mean of 6.29. Their density-of-states mass, with all bands and valleys, is 10.3 mₑ. At the edge's own wavevector, the next band of its spin lies 0.78 eV lower. Among the states within 0.1 eV of the edge, that vertical distance falls to about 0.72 eV.", "The gap of these bands, 0.50 eV, is well under HSE06's, 1.53, but HSE06 can overstate the gaps of such compounds, so either may be the nearer.", "The real crystal may be a metal, without these band edges.", "The magnetic cell is twice as large as the crystal's primitive cell. That folds the bands, so the next band can be the same one, brought from another wavevector.", "The remaining notes are on the crystal's structure and ground state.", "The magnetic order is undecided, since the lowest states are too close to rank with confidence.", "The gap depends on the order: in r²SCAN and on the same k-points, another state, with a net moment of 1.0 μB per formula unit, has no gap.", "In its magnetic order, a distortion shifts atoms by up to 0.01 Å, which is averaged out in the structure that is given.", "Without a U, the gap in r²SCAN of a compound with moments on an open d shell can be several times too narrow."]}, "run_times": {"this_property": ["r²SCAN single point with band energies, 6 runs (34 atoms, 192 k-points, spin-polarised): from 63 s (bands at 1 k-point) to 4.3 min (bands at 56 k-points) on 16 vCPUs, summing to 19 min.", "BoltzTraP2, band interpolation and Boltzmann transport (34 atoms, 6 bands, 595 irreducible k-points): 4 s on 4 vCPUs (Intel Xeon).", "Together these used 5.0 vCPU-hours."]}}